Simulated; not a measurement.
{"formula": "Zn2V2O7", "space_group": "C2/m", "property": "surface energy and band edges", "of": {"face": "(0 2 1)", "termination": "O, with O at 1.27 Å beneath it as cut"}, "method": {"name": "r²SCAN on a slab, with HSE06 for the band edges that are marked so", "program": "dft", "known_error": "In our tests on ten faces, ionisation energies were on average 0.4 eV off in HSE06 and 0.8 in r²SCAN, and up to 1.1 and 1.7 too low (MgO), and seven faces' affinities 0.3 and 0.4 eV off on average, and up to 0.9 and 1.2; the surface energy is untested."}, "notes": ["The band edges are the crystal's own, and leave out the face's states in the gap.", "The cut isn't flat, but goes round some atoms.", "The cut breaks 14.3 Zn–O (1.99 to 2.33 Å) bonds per nm², for the two new faces together.", "The slab is bare and stoichiometric. A learned potential (PET-OMat) chose its cut and starting positions, from which r²SCAN relaxed it, with its middle held. A reconstruction may have been missed.", "The remaining notes are on the crystal's structure and ground state.", "In our tests on thirteen oxides of pentavalent V, the gap in r²SCAN was from 13% narrower than the measured one to 30% wider, and more often wider."], "caution": "Some of these results are doubtful; see the notes after them.", "structure": {"cell": {"a": 6.576, "b": 8.436, "c": 4.98, "beta": 105.38}, "sites": [["Zn", "4g", 0, 0.3145, 0], ["V", "4i", 0.2353, 0, 0.4005], ["O", "2c", 0, 0, 0.5], ["O", "4i", 0.4223, 0, 0.7234], ["O", "8j", 0.2224, 0.1672, 0.2091]], "relaxed_in": "r²SCAN", "starting_structure": "a calculated one from the Materials Project", "slab": {"atoms": 66, "thickness_A": 19.0, "surface_cell": {"a": 6.58, "b": 6.69, "gamma": 72.9}}}, "values": {"surface_energy_J_per_m2": 0.5, "ionisation_energy_eV": 8.0, "electron_affinity_eV": 5.6, "ionisation_energy_hse06_eV": 8.82, "electron_affinity_hse06_eV": 5.24, "gap_at_face_eV": 2.29, "filled_surface_states_above_valence_top_eV": 0.11, "tensile_surface_stress_averaged_over_directions_N_per_m": 0.8, "outer_atoms_move_out_from_slab_middle_A": {"O": -0.12}}, "ground_state": {"method": "r²SCAN", "program": "dft", "energy_above_hull_meV_per_atom": 23, "magnetic_order": "none"}, "notes_on_the_results": {"notes": ["The surface stress isn't converged with thickness: a thinner slab gives 0.6 N/m.", "The remaining notes are on the crystal's structure and ground state.", "The crystal lies 23 meV per atom above another structure of this formula, one from the Materials Project in space group C2/c."]}, "run_times": {"this_property": ["The learned potential PET-OMat, first guess at the structure, which DFT may not use (11 atoms): 8 s on 4 vCPUs (Intel Xeon).", "The learned potential PET-OMat, screening and relaxations of candidate slabs, 3 runs (at most 128 atoms): from 1.8 min (1 face) to 9.0 min (14 faces) on 16 vCPUs, summing to 13 min.", "r²SCAN relaxation in a fixed cell, 5 runs (cell with vacuum): from 15 s (33 atoms, 12 k-points, 5 steps) to 56 s (110 atoms, 6 k-points, 6 steps) on 16 vCPUs, summing to 2.7 min.", "r²SCAN relaxation in a fixed cell (66 atoms, 6 k-points, cell with vacuum, 8 steps): 60 s on 4 vCPUs (AMD EPYC 9R45).", "r²SCAN single point, 6 runs (cell with vacuum): from 11 s (33 atoms, 20 k-points) to 84 s (110 atoms, 9 k-points) on 16 vCPUs, summing to 2.9 min.", "r²SCAN single point, 6 runs: from 9 s (11 atoms, 96 k-points) to 43 s (66 atoms, 9 k-points, cell with vacuum) on 4 vCPUs, summing to 1.9 min.", "r²SCAN single point with band energies, 3 runs (cell with vacuum): from 28 s (44 atoms, 20 k-points, bands at 38 k-points) to 78 s (110 atoms, 9 k-points, bands at 17 k-points) on 16 vCPUs (AMD EPYC), summing to 2.4 min.", "r²SCAN single point with band energies, 2 runs (11 atoms, bands at 1 k-point): 6 s (75 k-points) and 8 s (80 k-points) on 4 vCPUs (AMD EPYC).", "HSE06 single point with band energies (11 atoms, 80 k-points, bands at 3 k-points): 17 s on 16 vCPUs (AMD EPYC).", "HSE06 single point, 3 runs (cell with vacuum): from 5.5 min (33 atoms, 9 k-points) to 2.2 h (66 atoms, 4 k-points) on 16 vCPUs, summing to 2.4 h.", "Together these used 45 vCPU-hours.", "These runs were for 3 cuts of its faces together."]}}